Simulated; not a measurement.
{"title": "Electromigration: the electrons' wind on dissolved Co as it jumps into a vacancy of Al", "method": "Plane-wave PAW DFT, at 570 eV with a Fermi–Dirac smearing of 0.1 eV and no spin–orbit coupling, in a cell of 64 sites at the cold lattice. r²SCAN relaxed this named jump's ends, from shaken starts, and its path, by a nudged elastic band of five images, and searched its start and top for lower electronic states. Other routes through the crystal weren't searched here. On a spline through that band, and with no further relaxation, 21 images (half of them by symmetry) gave self-consistent Hamiltonians on 5×5×5 k-points, which the program projected on s, p and d orbitals on 2×2×2. The highest energy is that of a parabola through the top three. The wind is from our own script, and not from that program. It sets each Hamiltonian into the infinite crystal, solves for the scattered waves at the Fermi level (broadened by 0.06 eV) to all orders, fills them as a current would with one relaxation time for all, in both spins, and sums their work on the atom and its yielding neighbours. Between images it interpolates the Hamiltonians by a cubic, and takes more points of that wherever the force peaks. PBEsol and RPBE take the same path, scaled to each one's own volume of the crystal, and start from the same spin state. In r²SCAN, PBEsol and RPBE we ran the images again and followed the atom's d shell. A search for lower states, which alone had fewer k-points, gave a further start at the first image and the middle one. Wherever an orbital's filling changed by over 0.2 between two images, or the shell's moment by over 0.5 μB, each one's state started a run at the other, and images were added between them unless both states lasted. The lowest state found is taken at each place, to within 2 meV. Each state has its own cubic, and a switch runs along a straight line between two Hamiltonians. This is a jump in the bulk, whereas atoms in a thin line mostly move along its boundaries and faces.", "our tests": "From cells of 64 sites to ones of 108 or 125, r²SCAN's K changed by 1 to 11% for the own atoms of Al, Cu and Mo, by 9 µΩ·cm (over half of a value near zero) for Rh's, and by 40% for Ni in NiAl. From about 100 sites to twice as many, it changed by 7% for that jump and by 4% for one of Al in CuAl2. Twice as many images changed it by 2% or less for Mn in Cu and Nb in Al3Nb, by 3 and 12 µΩ·cm (17% and nearly all, of values near zero) for Ir in IrAl and Rh in RhSi, and by 6 to 48% for Co in Cu, Rh, Ir, W and Co2Si, whose electronic state seems to switch on the way. A band of 11 images changed it by at most 5% in five crooked jumps, and twice the broadening raised Mo's by 11%. On unrelaxed jumps in PBEsol, a rough second route through the program's own linear response gave the force at the top within about 15% in Cu and Al and 35% in Mo. The single relaxation time is untested, and matters most where electrons and holes nearly cancel.", "lab check": "This method missed its lab check. Against 14 firmly measured effective charges times resistivities, nearly all in noble or simple metals, the main method had the wrong sign in 1 (sodium, whose cold cell distorted), and erred by a factor of 1.7 on average, with a wrong sign counted as tenfold. Against 14 less certain ones it had the wrong sign in 4, and the factor was 3.3. In transition metals its sign was wrong in 3 of 4. Most measurements include the direct force, and laboratories differ severalfold. We found none for Ru, Mo, Rh, Ir, W or a compound.", "host": {"formula": "Al", "structure": "fcc", "space group": "Fm-3m (225)", "a, b and c in r²SCAN, Å": [3.995, 3.995, 3.995]}, "jump": {"sites": "from the Al site to another", "length, Å": 2.83, "in units of a, b and c": [0.0, 0.5, 0.5]}, "result": {"about": "K is the current's work over the whole jump, divided by the jump's length, the charge e and the current density. It's negative where the atom is pushed along the electrons' flow, towards the anode, and K over the metal's resistivity is the wind's part of this jump's effective charge Z*. The field's direct force isn't in it. An element's measured Z* combines all the jumps that carry it through the crystal, and a solute's also has the flow of vacancies around it.", "the wind's coefficient K, in µΩ·cm, for a current along the jump": {"r²SCAN": -438, "PBEsol": -663, "RPBE": -712}, "K with the Fermi level 0.05 eV lower and higher, in r²SCAN": [-453, -431], "direction": "As calculated, with the current along the jump, the wind pushes it along the electrons' flow in each method, and their range is 45% of their mean. This record's doubts may reach the sign too.", "the size of its mean force at 10 MA/cm², in r²SCAN, eV/µm": 0.44, "the highest energy over the start, with no current, eV": {"r²SCAN": 1.19, "PBEsol": 1.36, "RPBE": 1.22}, "rates": {"about": "The common logarithm of (kT/h) exp(−E/kT), per second, for this jump once the vacancy is there, with the highest energy as E. The prefactor is assumed, so it may be a power of ten or two off. In our tests, larger cells changed such barriers by up to 7%, or by up to about 2.5 powers of ten at 105 °C.", "105 °C": {"r²SCAN": -3.0, "PBEsol": -5.2, "RPBE": -3.4}, "400 °C": {"r²SCAN": 4.2, "PBEsol": 3.0, "RPBE": 4.0}}}, "along the path, in r²SCAN": {"the atom's progress along the jump at each image, Å": [-0.19, -0.06, 0.07, 0.2, 0.36, 0.52, 0.7, 0.87, 1.05, 1.23, 1.41, 1.59, 1.77, 1.95, 2.12, 2.3, 2.46, 2.62, 2.76, 2.89, 3.01], "energy at each image, eV": [0.0, 0.04, 0.14, 0.3, 0.48, 0.66, 0.84, 0.99, 1.1, 1.17, 1.19, 1.17, 1.1, 0.99, 0.84, 0.66, 0.48, 0.3, 0.14, 0.04, 0.0], "K in each stretch between images, µΩ·cm": [-503, -513, -524, -627, -379, -308, -286, -287, -289, -295, -295, -289, -287, -286, -309, -376, -627, -521, -510, -495], "its nearest atoms in r²SCAN, Å": {"at the start": ["1 Al at 2.59", "2 Al at 2.65", "2 Al at 2.66", "1 Al at 2.73", "1 Al at 2.74", "2 Al at 2.75", "1 Al at 2.77", "1 Al at 2.78"], "at the top": ["2 Al at 2.46", "2 Al at 2.47"]}, "its moment at each image, μB": [0.4, 0.7, 0.9, 1.0, 1.3, 1.4, 1.4, 1.4, 1.4, 1.4, 1.4, 1.4, 1.4, 1.4, 1.4, 1.4, 1.3, 1.0, 0.9, 0.7, 0.4], "the whole defect's resistivity, µΩ·cm per at.%": {"by our script, with Ziman's formula, along the jump": {"at the start": 5.76, "at the middle image": 4.2}, "at the start, as a mean over directions": {"by that formula": 6.15, "by the program's own solver, in r²SCAN": 5.38}}}, "the states of the atom's d shell": {"our tests": "Our tests above were made without following the states. With that, about 30% more images changed r²SCAN's K by at most 2 µΩ·cm (4%) for Co in Cu, Rh, Ir and W. A state that no start or search reaches would still be missed.", "r²SCAN": {"self-consistent runs": 20, "switches in the path's first half": [{"the atom's progress, Å": 0.32, "made": "where the two states' energies cross or tie", "largest change in one orbital's filling (or 0.4 of that in the moment, if more)": 0.37, "its share of K, with its mirror image's, µΩ·cm": -11}]}, "PBEsol": {"self-consistent runs": 13, "switches in the path's first half": "none"}, "RPBE": {"self-consistent runs": 13, "switches in the path's first half": "none"}}, "doubts": ["Some of these results are doubtful; see the notes after them."], "series": ["The electrons' wind on dissolved Co in conductors for wiring", "The electrons' wind on atoms that jump 2.83 Å into a vacancy of Al"], "structures, in r²SCAN": {"crystal": {"primitive vectors, Å": [[0.0, 1.9977, 1.9977], [1.9977, 0.0, 1.9977], [1.9977, 1.9977, 0.0]], "atoms, Å": ["Al 0 0 0"], "supercell, in primitive vectors": [[4, 0, 0], [0, 4, 0], [0, 0, 4]]}, "the jump's two sites, Å": [[0.0, 0.0, 0.0], [0.0, 1.9977, 1.9977]], "the atom and its nearest at the start, from its first site": ["Co -0.005 -0.13 -0.135", "Al 0.001 -1.966 -1.967", "Al -1.931 -1.944 -0.004", "Al -1.936 -0.009 -1.948", "Al 1.933 -0.004 -1.947", "Al 1.932 -1.943 -0.008", "Al -1.798 1.919 0.053", "Al -1.804 0.047 1.93", "Al 1.804 1.927 0.047", "Al 1.805 0.051 1.926", "Al 0.001 1.934 -1.981", "Al -0.001 -1.981 1.935", "Al 0.001 -0.004 -4.026", "Al -0.002 -4.023 -0.002", "Al -3.972 0.007 0.009", "Al 3.975 0.007 0.006", "Al 0.003 4.011 0.016", "Al 0 0.018 4.013"], "the atom and its nearest at the top, from its first site": ["Co 0 1 0.998", "Al -2.056 1.958 0.038", "Al 2.056 0.04 1.959", "Al 2.055 1.965 0.037", "Al -2.054 0.033 1.96", "Al 0.001 1.872 -1.828", "Al 0.002 3.827 0.128", "Al -0.001 0.126 3.826", "Al -0.002 -1.829 1.87", "Al 2.007 -0.029 -1.974", "Al -2.007 2.026 3.972", "Al -2.008 3.972 2.029", "Al 2.011 3.972 2.026", "Al 2.007 -1.974 -0.032", "Al -2.011 -1.975 -0.028", "Al -2.016 -0.032 -1.979", "Al 2.016 2.03 3.976", "Al 0 3.974 3.974", "Al 0 -1.977 -1.976"]}, "notes_on_the_results": {"doubts": ["In r²SCAN the atom's d shell abruptly changes its filling, so K is rough. The straight line between two Hamiltonians is an assumption, and these runs can't say whether a real atom has such states. ", "The functionals differ widely here. A magnetic defect's scattering depends on how near each puts its spin-split levels to the Fermi level, so the first one's value is no surer than the others'."]}, "run_times": ["r²SCAN relaxation of the perfect crystal (1 atoms): 3 s on 8 vCPUs (AMD EPYC).", "r²SCAN relaxations and nudged elastic band in the DFT code (63 atoms): 2,284 s on 16 vCPUs (AMD EPYC).", "r²SCAN single points along a jump, with their models in local orbitals, in the DFT code (63 atoms): 3,082 s on 16 vCPUs (Intel Xeon).", "r²SCAN single points along a jump, with their models in local orbitals, in the DFT code (63 atoms): 969 s on one H100.", "PBEsol stresses of the perfect crystal, for its volume, in the DFT code (1 atoms): 5 s on 8 vCPUs (AMD EPYC).", "PBEsol single points along a jump, with their models in local orbitals, in the DFT code (63 atoms): 3,088 s on 16 vCPUs (Intel Xeon).", "PBEsol single points along a jump, with their models in local orbitals, in the DFT code (63 atoms): 350 s on one H100.", "RPBE stresses of the perfect crystal, for its volume, in the DFT code (1 atoms): 6 s on 8 vCPUs (AMD EPYC).", "RPBE single points along a jump, with their models in local orbitals, in the DFT code (63 atoms): 2,167 s on 16 vCPUs (Intel Xeon 6975P-C).", "RPBE single points along a jump, with their models in local orbitals, in the DFT code (63 atoms): 316 s on one H100.", "r²SCAN residual resistivity in the DFT code (63 atoms): 224 s on 16 vCPUs (AMD EPYC)."]}